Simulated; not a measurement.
{"material": "amorphous Si₈₄C₁₆ at 2.512 g/cm³", "nominal_atomic_percent": {"C": 16.0, "Si": 84.0}, "how_its_cells_were_made": "Learned potentials (NEPs) cooled 6 melts of about 100 atoms (starting temperature 2600 to 3400 K) at 6.3 to 110 K/ps, at the stated density. Of several coolings of each, the amorphous one of lowest energy was annealed by the learned potential PET-MAD. The amorphous ones were 1 from NEP89 and 5 from the NEP fitted to PBEsol. VASP, in r²SCAN+rVV10 without spin, then relaxed each glass's atoms at 0 K. Springs hindered gas molecules from forming while it was hot. The density is an input. So fast a quench leaves far more dangling bonds than a real film has, and the composition may really crystallise or unmix.", "cell": "Number 2 of 6. One cell's values scatter about the glass's.", "atoms_in_the_cell": {"C": 16, "Si": 84}, "structure": {"method": "A learned potential's quench, last relaxed in r²SCAN+rVV10 by our DFT code.", "cubic_cell_side_angstrom": 11.903, "positions_angstrom": {"C": [[0.4, 5.98, 7.92], [9.19, 11.03, 5.98], [4.52, 8.93, 7.0], [4.35, 5.62, 6.64], [10.72, 7.8, 9.69], [1.36, 9.12, 8.29], [2.3, 7.74, 5.88], [3.25, 7.26, 8.9], [8.87, 9.87, 8.75], [6.34, 7.09, 8.38], [8.06, 7.34, 3.25], [9.18, 5.78, 7.95], [7.22, 5.73, 5.66], [7.6, 8.37, 6.29], [5.12, 7.37, 4.34], [10.7, 8.4, 6.75]], "Si": [[3.17, 3.21, 0.81], [8.27, 5.11, 9.56], [11.05, 0.1, 1.27], [7.81, 3.78, 2.95], [4.71, 6.17, 8.38], [3.26, 6.52, 10.62], [0.96, 2.45, 8.47], [2.76, 3.05, 4.49], [0.23, 4.62, 9.53], [4.63, 9.38, 0.42], [9.07, 9.35, 6.86], [6.96, 7.32, 4.77], [7.11, 7.07, 10.07], [2.93, 8.72, 2.01], [8.99, 8.54, 10.05], [1.73, 7.34, 7.78], [11.36, 6.51, 10.88], [2.28, 11.6, 11.3], [7.76, 0.2, 6.71], [7.7, 6.65, 7.15], [10.01, 4.06, 10.77], [10.7, 6.95, 8.02], [1.07, 3.41, 11.57], [9.09, 8.96, 0.46], [4.17, 4.47, 9.91], [5.14, 1.63, 8.29], [6.24, 8.81, 7.58], [8.93, 2.06, 10.21], [3.21, 2.92, 8.43], [5.44, 0.5, 6.16], [3.35, 9.1, 8.54], [4.1, 10.58, 10.33], [3.27, 0.89, 1.21], [1.53, 10.1, 3.23], [5.31, 3.69, 11.76], [11.07, 9.7, 1.19], [8.1, 9.18, 2.62], [5.76, 3.74, 4.1], [7.21, 10.74, 8.59], [10.76, 11.64, 6.93], [11.18, 3.51, 5.64], [0.19, 1.52, 6.42], [10.8, 2.72, 3.38], [9.72, 6.69, 0.63], [8.48, 2.17, 7.88], [0.73, 1.32, 10.47], [1.33, 0.33, 2.41], [0.9, 1.7, 4.21], [6.92, 1.89, 11.45], [0.85, 5.02, 6.34], [3.03, 4.26, 6.52], [5.37, 0.54, 2.37], [6.63, 3.53, 8.25], [5.89, 0.19, 10.02], [9.38, 10.8, 4.1], [11.21, 9.53, 3.48], [1.49, 7.22, 0.11], [7.44, 1.69, 1.84], [11.04, 7.81, 5.01], [4.69, 1.7, 4.28], [4.25, 10.31, 5.75], [0.24, 9.74, 6.9], [0.08, 9.26, 9.67], [7.87, 5.94, 1.9], [9.64, 6.43, 3.94], [4.81, 5.76, 3.25], [9.52, 4.09, 7.06], [4.09, 7.34, 5.92], [5.76, 5.67, 1.12], [5.97, 10.16, 2.18], [1.06, 9.55, 11.78], [11.1, 5.85, 2.24], [5.29, 7.32, 11.53], [8.59, 4.65, 5.0], [10.5, 0.52, 10.92], [2.03, 9.63, 5.43], [5.89, 4.62, 6.23], [11.1, 3.76, 1.15], [1.46, 6.44, 2.45], [10.4, 10.92, 9.15], [9.45, 0.85, 2.81], [2.86, 4.59, 2.72], [1.16, 6.75, 4.81], [4.61, 9.05, 3.69]]}}, "density": {"method": "It's an input.", "g_per_cm3": 2.51}, "pressure": {"method": "The static pressure at that density, in r²SCAN+rVV10 by our DFT code.", "known_error": "It was within 1.5 GPa of VASP's in 19 films. It depends on the quench, and isn't a prediction of a deposited film's stress.", "gpa": 1.0}, "thermal_conductivity": {"method": "Calculated by the harmonic theory of Allen and Feldman, in r²SCAN+rVV10 without spin, by our plane-wave PAW DFT code. That relaxed the cell's atoms again at its volume, to 0.003 eV/Å, and found its force constants by perturbation theory, at 500 eV and the k-point (¼, ¼, ¼). They were interpolated to 4×4×4 wavevectors, with the long-ranged forces of the Born charges. A mode's diffusivity sums its couplings to the others by the heat flux, and we gave that sum's delta function a Gaussian's standard deviation of 1.3 meV, which is four spacings of the lower half of the modes. The modes have Bose–Einstein statistics, and the structure is frozen at every temperature. Anharmonicity, the long free paths of sound waves, any electrons' heat and a film's interfaces are left out.", "known_error": "It failed its check, and can read far too low. For 17 films of silicon nitride, silicon and carbon at room temperature, it gave a median 0.7 of the measured value, and 0.4 to 1.0 for eight in ten. It told them apart no better than one constant does. Hydrogenated silicon came out at a third of the measured value, and a bulk diamond-like carbon at under a tenth. Three carbon films read 0.8 to 1.5 at room temperature, and 0.4 to 0.9 at 100 K.", "cautions": ["Some of these results are doubtful; see the notes after them."], "at_300_k_w_per_m_k": 0.806, "along_x_y_and_z_at_300_k_w_per_m_k": [0.859, 0.7, 0.859], "by_temperature_w_per_m_k": {"100 K": 0.432, "150 K": 0.601, "200 K": 0.703, "250 K": 0.766, "300 K": 0.806, "400 K": 0.852, "500 K": 0.875, "600 K": 0.888}, "notes_on_the_results": {"cautions": ["In this cell, halving or doubling the Gaussian changes the value at 100 K by 16%."]}}, "dielectric_response": {"method": "Perturbation theory in r²SCAN+rVV10 by our DFT code, on a shifted 2×2×2 mesh, with the ions' part from the harmonic modes at Γ. One soft mode can dominate that part in a cell.", "known_error": "These weren't checked against measurements, and defect levels in a quenched cell's gap can inflate them. In 16 cells the electronic constant was a median 7% above that of a method in VASP, and the static one 11%.", "electronic_dielectric_constant": 18.3, "static_dielectric_constant": 20.5, "mean_born_charges_e": {"C": -3.34, "Si": 0.64}}, "run_times": ["r²SCAN+rVV10 relaxation, perturbation theory with a field and Allen–Feldman sums in our DFT code (100 atoms): 766 s on 16 vCPUs (AMD EPYC)."]}